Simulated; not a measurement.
{"formula": "Bi2Se2S", "space_group": "Pnma", "property": "refractive index and optical absorption", "method": {"name": "r²SCAN with spin–orbit coupling, by independent particles, with the shift that would give HSE06's gap without the coupling, and without excitons, local fields or phonons", "program": "dft", "known_error": "In our tests it missed 15 measured gaps of compounds of Tl, Pb or Bi by 0.4 eV on average, mostly too low, and eight refractive indices were 4% too high."}, "notes": ["Each transition is smeared by 0.1 eV, which limits how well an onset is placed.", "Local fields would lower the index and the absorption most for light polarised perpendicular to its layers. In our tests on four layered semiconductors, that index less the one within the layers was 0.2 to 0.6 too high, so a large birefringence may be half the real one, and a small one many times too small or of the wrong sign.", "The remaining notes are on the crystal's structure and ground state.", "Without spin–orbit coupling, the gap in r²SCAN+rVV10 of a compound of Pb, Bi or Po can be far wider than the real one, as it is in PbTe and Bi₂Te₃.", "With spin–orbit coupling a gap in r²SCAN+rVV10 is usually too narrow, so it needn't be nearer the real one than the gap without."], "caution": "The crystal's structure or ground state is in some doubt; see the notes after the results.", "values": {"refractive_index_at_long_wavelengths": 4.03, "electronic_permittivity": 16.3, "refractive_index_at_589_nm": 5.07, "refractive_index_at_589_nm_by_polarisation": {"along a": 4.96, "along b": 5.23, "along c": 5.07}, "birefringence_at_long_wavelengths": 0.406, "birefringence_at_589_nm": 0.262, "abbe_number": null, "onset_of_direct_absorption_at_1_per_μm_eV": 1.12, "onset_above_band_gap_eV": 0.09, "onset_of_direct_absorption_at_10_per_μm_eV": 1.55, "direct_absorption_at_589_nm_per_μm": 37, "efficiency_of_an_ideal_solar_cell_0.5_μm_thick_by_direct_absorption_percent": 28.7}, "structure": {"cell": {"a": 11.647, "b": 4.084, "c": 11.368}, "sites": [["Bi", "4c", 0.0131, 0.25, 0.1656], ["Bi", "4c", 0.3387, 0.25, 0.9626], ["Se", "4c", 0.0527, 0.25, 0.6336], ["Se", "4c", 0.2217, 0.25, 0.2994], ["S", "4c", 0.3815, 0.25, 0.5546]], "relaxed_in": "r²SCAN+rVV10", "starting_structure": "a calculated one from the Materials Project"}, "ground_state": {"method": "r²SCAN+rVV10", "program": "dft", "energy_above_hull_meV_per_atom": 9, "magnetic_order": "none"}, "notes_on_the_results": {"notes": ["Every transition is moved up by 0.24 eV, which without the coupling would make the least direct gap 1.55 eV, as in HSE06. The coupling narrows r²SCAN's least direct gap by 0.49 eV, to 0.82 eV, which the shift makes 1.07 eV. It narrows r²SCAN's band gap by 0.51 eV, and the same change turns the 1.54 eV in HSE06 into 1.03 eV.", "Some polarisation reaches 1 per μm at 1.09 eV, and at 1.35 eV all of them do, a spread of 0.26 eV. By axis, it is first reached at 1.11 eV along a, 1.35 eV along b and 1.09 eV along c.", "Up to 8 eV, the mean ε₂, smoothed, has a peak of 22 at 2.5 eV.", "Light of 589 nm lies above the direct gap, so the index there is the real part of a complex one, which we haven't tested and which can change fast with the wavelength. The mean index doesn't rise from 656 nm to 486, where it is 5.15 and 4.40, so it has no Abbe number.", "Sunlight (AM1.5G) offers 46.6 mA/cm² above the band gap of 1.03 eV, of which a film 500 nm thick on a mirror, with no reflection at its front, absorbs 42.4. With only the radiative loss of a perfect absorber with that gap, a film's efficiency would be 28.7%.", "Without the coupling, by the same functional and shift, absorption would reach 1 per μm at 1.66 eV, which is 0.12 eV above its band gap of 1.54 eV; the spread between polarisations would be 0.38 eV; at 589 nm the absorption would be 12 per μm and the index 5.13; a film's efficiency would be 27.0%.", "The remaining notes are on the crystal's structure and ground state.", "The crystal lies 9 meV per atom above another structure of this formula, one built by analogy with a form of Bi₂Te₂S, in space group R-3m.", "The ground state's band edges weren't searched for again with spin–orbit coupling, so its gap with that may be too wide."]}, "run_times": {"this_property": ["r²SCAN single point, 2 runs (20 atoms): 21 s (20 k-points) and 53 s (84 k-points) on 4 vCPUs (Intel Xeon).", "r²SCAN single point with band energies, 3 runs (20 atoms, 20 k-points): from 15 s (bands at 46 k-points) to 35 s (bands at 24 k-points) on 16 vCPUs (Intel Xeon), summing to 72 s.", "HSE06 single point with band energies (20 atoms, 32 k-points, bands at 4 k-points): 2.9 min on 32 vCPUs (Intel Xeon).", "r²SCAN+SOC single point with band energies (20 atoms, 20 k-points, with a search for the band edges): 19 min on 16 vCPUs (AMD EPYC).", "r²SCAN+SOC single point with independent-particle optics (20 atoms, 32 k-points, 256-point k-mesh for the optics, 194 empty bands): 45 min on 16 vCPUs (AMD EPYC).", "r²SCAN single point with independent-particle optics (20 atoms, 32 k-points, 256-point k-mesh for the optics, 97 empty bands): 85 s on 16 vCPUs (AMD EPYC).", "r²SCAN single point with independent-particle optics (20 atoms, 32 k-points, 97 empty bands): 13 min on 4 vCPUs (AMD EPYC).", "Together these used 20 vCPU-hours."]}}